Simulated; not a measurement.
{"formula": "SrP3", "space_group": "C2/m", "property": "point defect", "of": {"defect": "interstitial H"}, "method": {"name": "r²SCAN supercell at one k-point, searched from several starting structures in PBEsol, corrected for its size, and set against HSE06's band edges", "program": "VASP 6.6.1, with our DFT code for the band edges and the permittivity, and pydefect 0.10.1 for the correction", "known_error": "Hydrogen's levels were 0.07 eV from measured ones on average in eight semiconductors; formation energies were 0.5 eV off for Schottky and Frenkel pairs, nearly all in halides, and a like calculation of neutral oxygen vacancies was 0.8 eV off."}, "notes": ["Charges from +1 to −1 were calculated, in a supercell of 48 atoms whose images lie 9.9 Å apart. There, at one mean-value k-point, away from Γ, VASP relaxed 13 defect structures with PBEsol, and then, with r²SCAN, the best at each charge that the defect held. A relaxation stops, often at its first step in the second functional, once it is predicted to gain under 4 meV more in the first or 8 meV in the second, and that gain is counted. One that runs out of steps may have up to 50 meV left. The size correction (after Kumagai and Oba) uses a static permittivity of 12.3 to 17.6 by axis.", "H₂ is taken as no richer than at 1000 K and 1 bar, and all else is at 0 K."], "caution": "Some of these results are doubtful; see the notes after them.", "values": {"host_band_gap_eV": 0.97, "stable_charges": [1, -1], "further_charges_may_be_stable": true, "transition_levels": [{"charges": "+1/-1", "above_valence_band_eV": 0.89, "below_conduction_band_eV": 0.08}], "formation_energy_with_fermi_level_at_valence_band_top_eV": {"+1": 0.89, "-1": 2.67}, "formation_energy_with_fermi_level_in_mid_gap_eV": 1.37, "growth_for_these_energies": {"favours_the_defect": "most", "chemical_potentials_from_elements_at_0_K_eV": {"H": -0.71}, "in_equilibrium_with": ["H₂ gas at 1000 K and 1 bar"]}}, "structure": {"cell": {"a": 11.533, "b": 7.442, "c": 8.612, "beta": 103.82}, "sites": [["Sr", "4i", 0.0423, 0, 0.2401], ["Sr", "4i", 0.2933, 0, 0.7234], ["P", "4i", 0.3275, 0, 0.3396], ["P", "4i", 0.4154, 0, 0.1338], ["P", "8j", 0.0976, 0.263, 0.5235], ["P", "8j", 0.1513, 0.2476, 0.987]], "relaxed_in": "r²SCAN", "starting_structure": "a calculated one from the Materials Project"}, "ground_state": {"method": "r²SCAN", "program": "our DFT code", "energy_above_hull_meV_per_atom": 0, "magnetic_order": "none"}, "notes_on_the_results": {"notes": ["Aligned by the mean electrostatic potential, HSE06's valence-band top lies 0.27 eV below r²SCAN's, and its conduction-band bottom 0.11 eV above r²SCAN's, whose gap is 0.59 eV with the supercell's settings. Unless it is said below, a deep level stays put while those edges move, so its depth changes by that edge's shift.", "The level (+1/−1) takes more than one electron at once, but there the charge 0 lies 0.05 eV higher by a hydrogen-like estimate, so near that a negative U isn't shown.", "At a charge of +1, it has 1 P at 1.42 Å. At a charge of −1, it has 4 P at 2.22 to 2.26 Å and 2 Sr at 2.37 Å.", "The level (+1/−1) lies so near the conduction-band bottom that the charge −1 may not be stable. Only its likeliest places were calculated, so a lower one may have been missed. Only the nearest neighbours are listed, so longer bonds may be left out.", "The remaining notes are on the crystal's structure and ground state.", "At its size, the gap in r²SCAN is typically 20 to 40% too narrow, by our tests, and can be under half the real one."]}, "run_times": {"this_property": ["Our DFT code, r²SCAN single point (16 atoms, 30 k-points): 11 s on 4 vCPUs (AMD EPYC).", "Our DFT code, HSE06 single point with band energies (16 atoms, 48 k-points, bands at 3 k-points): 2.3 min on 16 vCPUs (Intel Xeon).", "Our DFT code, r²SCAN single point with band energies (16 atoms, 75 k-points, bands at 4 k-points): 8 s on 4 vCPUs (AMD EPYC).", "Our DFT code, r²SCAN DFPT Γ-point phonons, permittivity and Born charges with their ground state (16 atoms, 128 k-points, further k-points of its own for the field's response): 3.6 min on 16 vCPUs (AMD EPYC).", "pydefect, finite-size charge corrections, 16 runs: 2 to 5 s each on 4 vCPUs (AMD EPYC), summing to 38 s.", "Its runs, timed or not, include those on the perfect crystal, and any on an element, but not those behind its hull of competing phases."]}}